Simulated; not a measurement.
{"formula": "FeAl2TeO8", "space_group": "Cmmm", "property": "magnetocrystalline anisotropy and orbital moments", "method": {"name": "r²SCAN with spin–orbit coupling, in the projected form, by second variation", "program": "dft", "known_error": "Our tests hardly cover such a crystal, and so don't give its error. r²SCAN has no unique form for spins that can tilt. On 60 random magnets with small cells, in the DFT code but with older PAW data and coarser k-meshes, the spin–orbit part in its multicollinear form, which we trust less, differed from the projected form's by a median of 21%, and had the other sign for 6. In the projected form, second variation came within 10% of self-consistent runs for 56 of the 58 of those that had both."}, "notes": ["These values belong to the calculated collinear order, which may well not be the real one, and another order would have others.", "In the calculated order, spins are opposed in half of the Fe–Fe pairs at 4.43 Å and in all at 5.81 Å. The real crystal's pattern can be another.", "The anisotropy is for 0 K, and includes the dipolar energy. We haven't tested the orbital moments against measurements.", "An element's sites are numbered as they come in the structure.", "The remaining notes are on the crystal's structure and ground state.", "In our tests on oxides, the gap in r²SCAN with a U missed measured ones by 0.5 eV on average, and was about as often too wide as too narrow.", "r²SCAN+U can choose the wrong magnetic order, or give one to a crystal that really has none."], "caution": "Some of these results are doubtful; see the notes after them.", "structure": {"cell": {"a": 6.142, "b": 6.376, "c": 5.813}, "sites": [["Fe", "2a", 0, 0, 0], ["Al", "4l", 0, 0.5, 0.2406], ["Te", "2d", 0, 0, 0.5], ["O", "4g", 0.3005, 0, 0], ["O", "4h", 0.3105, 0, 0.5], ["O", "8n", 0, 0.1952, 0.2476]], "relaxed_in": "r²SCAN+U (U = 2.5 eV on Fe)", "starting_structure": "a calculated one from the Alexandria database"}, "values": {"anisotropy_constant_MJ_per_m3": 0.045, "anisotropy_energy_meV_per_magnetic_atom": 0.032, "easy_axis": "c", "hard_axis": "[1 −0.01 0]", "direction_is_clear_of_the_known_error": false, "orbital_moments_μB": {"spins along c": {"Fe": 0.014, "O1": 0.005}, "spins along [0.01 1 0]": {"Fe": 0.006, "O1": 0.002}}}, "ground_state": {"method": "r²SCAN+U", "program": "dft", "energy_above_hull_meV_per_atom": 90, "magnetic_order": "antiferromagnetic"}, "notes_on_the_results": {"notes": ["These values may be far off, even in sign, since it is an insulator whose Fe has 3 of one spin's d orbitals, and 1 of the other's, over 80% full.", "Spin–orbit coupling is added to the collinear state by second variation. In r²SCAN the spin moments within atomic spheres are Fe ±1.60, O1 ±0.09 μB. This calculation leaves out the U, so its moments and gap differ from the ground state's. Without spin–orbit coupling, and on a rough k-mesh, the gap is about 1.4 eV.", "The easiest direction comes out as c. Spins along [0.01 1 0] cost 0.032 meV per magnetic atom more, and along [1 −0.01 0], the hardest, 0.783. The barrier between the first two is K = 0.045 MJ/m³. K is less than semilocal functionals usually miss by in an insulator, so which direction is easier isn't settled. The order has less symmetry than the crystal, and this is for the domain whose spins are reversed by the shortest step along [1 −1 0] and kept by that along [110].", "In meV per magnetic atom, the energy along [0.01 1 0] less that along c is made of +0.0320 from spin–orbit coupling in second variation and −0.0001 from the dipolar fields between the atoms (without a sample's shape). Half the change in each element's spin–orbit energy is Fe +0.0300, Al +0.0002, Te +0.0049, O −0.0020. That splits what two elements cause together equally between them, and would add up to the first part if second order were exact.", "Orbital moments are means over a site's atoms, projected on orthogonalised (Löwdin) atomic orbitals, in second variation, and positive where parallel to the atom's spin.", "The dipolar part is summed over the spin density of the run without spin–orbit coupling. It leaves out each atom's field on itself, taking an atom to be all the points that lie nearest to it. With touching spheres as the atoms, it would be −0.0003 meV per magnetic atom, in place of −0.0001.", "In its projected form, r²SCAN sees the spin density only along the direction that is being tested, so a tilt of the spins away from that direction has no exchange field.", "The finest k-mesh has 360 points, with a smearing of 0.05 eV. The directions are compared by their free energies at that smearing. The PAW data and the cutoff, of 594 eV, are the defaults of the DFT code."]}, "run_times": {"this_property": ["r²SCAN single point (24 atoms, 45 k-points, spin-polarised): 20 s on 4 vCPUs (Intel Xeon).", "NumPy and SciPy, dipolar sum over the spin density: 16 s on 4 vCPUs (Intel Xeon).", "r²SCAN single point with force-theorem magnetic anisotropy, continued from the converged state (24 atoms, 45 k-points, 360-point k-mesh for the non-self-consistent bands, spin-polarised): 4.5 min on 4 vCPUs (Intel Xeon).", "Together these used 20 vCPU-minutes."]}}